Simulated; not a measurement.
{"material": "amorphous Ge₁₇In₁₇Ga₁₄Te₅₂", "family": "infrared chalcogenide glasses", "design": {"base": "Te", "second": "Ge", "second_percent": 17, "third": "In", "third_percent": 17, "fourth": "Ga", "fourth_percent": 14}, "nominal_atomic_percent": {"Ga": 14.0, "Ge": 17.0, "In": 17.0, "Te": 52.0}, "method": "One cell of this glass, which learned potentials quenched from the melt and DFT then relaxed. One cell's values scatter about the glass's. The melts were cooled under a load, which was chosen to bring six trial glasses near their measured densities. So fast a quench leaves more disorder than a real glass has, and the composition may really crystallise or unmix. The cells were relaxed in r²SCAN+rVV10 at one k-point, without spin, first by VASP and then more tightly by our DFT code, which moved this cell's atoms by up to 0.31 Å. The density, the neighbours, the spectrum and HSE06's levels are our DFT code's, of the cells as it left them. The moduli, the formation energy and any dielectric constant are VASP's, of the cells as VASP had left them. A cell counts as relaxed if no force is over 0.15 eV/Å. A learned potential proposes how the ions follow a strain or a field, and directions in which it slides are pinned. That can leave one cell's modulus a fifth too high. The moduli are Voigt's averages, an upper bound. Neighbours are counted within 0.4 Å of the sum of their covalent radii but not across four-membered rings, and their means are over the atoms. The mean bond length averages each kind of bond's median. The formation energy is from the elements' crystals and molecules, whose runs had their own cutoff and k-meshes, with no correction. The electrons' responses are plain r²SCAN's. The spectrum is our DFT code's, of independent electrons on a 2×2×2 mesh, with the empty bands raised by HSE06's shift. Tauc's line is fitted where α is 100,000 to 400,000 per cm. The index is at 1550 nm, from that spectrum alone. The index leaves out the defects' absorption, below the Tauc gap or under 0.25 eV in r²SCAN. A nearly gapless cell's index can be a fifth from the others'.", "check_against_measurements": {"summary": "Against measurements on chalcogenide films and glasses, this method's mean error, and its root-mean-square error in a change, were: density 3% low and 4% (32 cases, and 1 with no value); Young's modulus 14% low and 20% (32 cases); index 7% high and 11% (18 cases); dielectric constant κ 4% high and 24% (8 cases, and 2 with no value); Tauc gap 22% low and 29% (27 cases). Over amorphous materials of all sorts, they were 1% high and 2% for 50 bond lengths, and 1% high and 13% for 53 coordination numbers. Between like materials the Tauc gap did no better than predicting no change. There were too few cases to judge dielectric constant κ. No formation energy or thermal conductivity was compared. The check didn't have our DFT code's relaxation, spectra and levels, so the errors with those are untested.", "properties": {"density": {"bar": "met", "least_change_taken_as_resolved": "10%"}, "Young's modulus": {"bar": "missed, with an error in a change of 20%, against a bar of 13% and 44% for predicting no change", "least_change_taken_as_resolved": "22%"}, "refractive index": {"bar": "missed, with an error in a change of 11%, against a bar of 3.5% and 22% for predicting no change", "least_change_taken_as_resolved": "13%"}, "mean bond length": {"bar": "missed, with an error in a change of 2.7% among films, against a bar of 2% and 22% for predicting no change", "least_change_taken_as_resolved": "4%"}, "mean coordination number": {"bar": "missed, with an error in a change of 13% (15% among films), against a bar of 10% and 69% for predicting no change", "least_change_taken_as_resolved": "17%"}}, "failed": {"Tauc gap, between like materials": "an error in a change of 29%, against a bar of 9% and 24% for predicting no change"}}, "atoms_in_the_cell": {"Ga": 14, "Ge": 17, "In": 16, "Te": 51}, "density_g_per_cm3": 5.621, "youngs_modulus_gpa": null, "mean_coordination": 3.204, "mean_bond_length_angstrom": 2.75, "formation_energy_ev_per_atom": -0.187, "refractive_index": 4.116, "tauc_gap_ev": 0.53, "bulk_modulus_gpa": null, "shear_modulus_gpa": null, "hse06_gap_between_levels_at_gamma_ev": null, "failures": ["It gave no response to a field. As VASP had left it, its gap in r²SCAN is under 0.25 eV, which is too narrow for a finite field."], "structure_from_the_learned_potential": {"cubic_cell_side_angstrom": 14.629, "positions_angstrom": {"Ga": [[0.356, 6.88, 11.048], [10.171, 11.473, 7.56], [8.445, 1.248, 6.658], [8.882, 10.313, 0.617], [8.579, 2.354, 2.697], [3.83, 6.511, 9.264], [9.663, 11.11, 11.44], [3.259, 14.136, 9.903], [2.523, 11.809, 1.617], [8.949, 3.821, 13.472], [0.312, 11.085, 11.126], [1.111, 8.95, 3.056], [7.486, 8.233, 8.595], [13.82, 11.622, 7.494]], "Ge": [[11.707, 1.82, 11.263], [5.443, 2.189, 14.597], [2.433, 10.48, 14.108], [8.195, 11.362, 6.022], [14.573, 6.221, 5.129], [3.909, 6.76, 3.651], [0.568, 0.926, 1.623], [3.782, 4.723, 5.095], [3.801, 0.681, 13.279], [4.68, 2.79, 7.743], [1.748, 14.307, 8.072], [10.474, 2.468, 9.138], [11.203, 9.389, 8.599], [5.074, 2.647, 4.244], [1.01, 3.406, 0.84], [0.718, 8.998, 9.897], [0.827, 2.389, 5.944]], "In": [[4.784, 11.447, 11.655], [12.43, 2.394, 4.117], [9.081, 7.685, 12.574], [13.929, 0.167, 11.556], [6.263, 9.945, 2.851], [11.181, 4.853, 8.09], [1.555, 3.274, 10.162], [11.575, 9.899, 3.66], [7.003, 14.196, 10.136], [6.865, 5.873, 1.702], [11.67, 1.206, 0.594], [3.789, 8.714, 12.209], [12.469, 11.236, 0.967], [12.828, 4.13, 11.973], [5.319, 14.496, 3.425], [0.772, 6.164, 0.652]], "Te": [[5.073, 12.593, 8.89], [4.708, 3.932, 1.835], [13.447, 6.633, 13.16], [3.126, 9.006, 8.898], [9.79, 1.344, 13.068], [7.639, 3.293, 4.994], [7.526, 9.554, 10.986], [6.297, 6.896, 13.766], [7.026, 13.81, 5.898], [2.774, 8.285, 1.028], [12.948, 3.631, 1.378], [9.779, 12.26, 13.759], [6.355, 5.974, 9.193], [9.368, 4.532, 1.405], [11.942, 12.281, 5.82], [6.302, 9.815, 0.031], [6.141, 13.806, 12.862], [10.467, 0.577, 3.131], [13.723, 8.929, 7.717], [4.254, 11.67, 3.722], [14.45, 0.42, 4.313], [13.676, 7.299, 2.787], [6.281, 9.761, 6.827], [8.717, 11.351, 3.159], [3.174, 0.994, 6.262], [13.596, 13.919, 14.615], [0.318, 11.419, 3.05], [4.153, 1.938, 10.331], [6.418, 3.912, 12.827], [2.701, 5.725, 11.555], [13.064, 12.397, 9.924], [7.778, 2.186, 9.142], [13.791, 5.148, 9.367], [14.46, 10.148, 13.565], [1.924, 13.111, 11.933], [0.657, 2.517, 12.853], [9.878, 5.251, 11.514], [10.275, 8.152, 0.441], [1.563, 12.118, 6.731], [2.444, 8.311, 5.22], [9.829, 7.424, 7.504], [6.575, 7.408, 4.057], [7.256, 0.664, 1.22], [9.644, 13.079, 9.689], [11.019, 0.99, 7.018], [1.422, 4.192, 3.907], [2.656, 4.691, 7.616], [11.451, 9.163, 11.197], [11.942, 4.87, 5.288], [3.027, 14.458, 1.255], [14.447, 1.325, 8.745]]}}, "structure_relaxed_by_dft": {"cubic_cell_side_angstrom": 14.609, "positions_angstrom": {"Ga": [[0.327, 6.853, 11.025], [10.022, 11.325, 7.637], [8.46, 0.957, 6.591], [8.844, 10.377, 0.379], [8.5, 2.347, 2.674], [3.9, 6.564, 9.258], [9.855, 11.071, 11.303], [3.33, 14.048, 9.853], [2.507, 11.902, 1.564], [8.927, 3.84, 13.473], [0.205, 11.04, 11.12], [1.039, 9.071, 3.083], [7.502, 8.075, 8.657], [13.775, 11.552, 7.275]], "Ge": [[11.756, 1.763, 11.294], [5.381, 2.277, 14.535], [2.297, 10.56, 14.065], [8.262, 10.745, 6.047], [14.589, 6.441, 5.247], [3.887, 6.939, 3.681], [0.558, 1.015, 1.344], [3.949, 4.871, 5.094], [3.776, 0.661, 13.269], [4.71, 2.884, 7.769], [1.751, 14.267, 8.045], [10.548, 2.325, 9.093], [11.318, 9.379, 8.622], [4.989, 2.625, 4.194], [1.152, 3.672, 1.325], [0.695, 8.975, 9.88], [0.837, 2.458, 5.994]], "In": [[4.863, 11.361, 11.509], [12.328, 2.485, 4.132], [9.103, 7.675, 12.56], [14.052, 0.143, 11.677], [6.378, 10.082, 2.736], [11.134, 4.781, 8.107], [1.61, 3.187, 10.301], [10.23, 9.392, 4.244], [7.206, 14.016, 10.159], [6.807, 5.928, 1.628], [11.721, 1.254, 0.549], [3.586, 8.772, 12.193], [12.155, 11.179, 1.281], [12.905, 4.077, 12.045], [5.416, 14.307, 3.631], [0.78, 6.296, 0.781]], "Te": [[5.207, 12.592, 8.776], [4.59, 4.068, 1.764], [13.515, 6.608, 13.22], [3.133, 9.062, 8.939], [9.773, 1.36, 13.047], [7.595, 3.116, 5.045], [7.665, 9.575, 10.907], [6.283, 6.949, 13.65], [7.324, 13.346, 5.82], [2.748, 8.376, 1.098], [12.898, 3.725, 1.415], [9.828, 12.259, 13.555], [6.375, 5.867, 9.4], [9.313, 4.563, 1.434], [11.745, 11.945, 5.701], [6.259, 9.837, 14.507], [6.149, 13.726, 12.807], [10.469, 0.628, 3.044], [13.802, 8.875, 7.653], [4.167, 11.447, 3.646], [14.432, 0.63, 4.258], [13.592, 7.395, 2.893], [6.138, 9.501, 6.986], [8.725, 11.629, 2.666], [3.204, 1.075, 6.29], [13.409, 13.768, 14.489], [0.271, 11.535, 2.932], [4.177, 1.889, 10.332], [6.421, 3.965, 12.761], [2.686, 5.689, 11.47], [13.156, 12.437, 9.711], [7.877, 2.042, 9.068], [13.757, 5.107, 9.372], [14.305, 10.227, 13.607], [1.974, 12.985, 11.886], [0.75, 2.452, 12.984], [9.961, 5.234, 11.545], [10.276, 8.226, 0.408], [1.495, 12.269, 6.461], [2.313, 8.356, 5.288], [9.868, 7.391, 7.591], [6.632, 7.498, 3.96], [7.151, 0.749, 1.155], [9.861, 13.118, 9.652], [11.069, 0.935, 6.908], [1.458, 4.392, 4.038], [2.749, 4.811, 7.564], [11.608, 9.106, 11.197], [11.749, 4.908, 5.303], [3.065, 14.53, 1.249], [14.496, 1.339, 8.8]]}}, "structure_as_vasp_had_left_it": {"cubic_cell_side_angstrom": 14.622, "positions_angstrom": {"Ga": [[0.335, 6.823, 11.05], [10.003, 11.321, 7.568], [8.393, 1.051, 6.588], [8.91, 10.405, 0.339], [8.509, 2.387, 2.691], [3.904, 6.559, 9.277], [9.904, 11.107, 11.272], [3.342, 14.028, 9.874], [2.51, 11.936, 1.607], [8.931, 3.872, 13.491], [0.226, 11.039, 11.112], [1.078, 9.053, 3.12], [7.505, 8.102, 8.676], [13.795, 11.486, 7.265]], "Ge": [[11.721, 1.681, 11.284], [5.384, 2.251, 14.55], [2.401, 10.638, 14.09], [8.193, 10.806, 5.96], [14.537, 6.363, 5.215], [3.883, 6.963, 3.654], [0.488, 0.959, 1.642], [3.849, 4.857, 5.068], [3.755, 0.653, 13.278], [4.711, 2.861, 7.81], [1.724, 14.226, 8.094], [10.462, 2.338, 9.127], [11.323, 9.387, 8.588], [4.956, 2.636, 4.244], [1.111, 3.531, 1.082], [0.693, 8.947, 9.89], [0.867, 2.507, 6.127]], "In": [[4.856, 11.309, 11.518], [12.392, 2.56, 4.107], [9.13, 7.708, 12.522], [14.058, 0.044, 11.77], [6.444, 10.142, 2.732], [11.122, 4.79, 8.139], [1.561, 3.182, 10.262], [10.32, 9.411, 4.233], [7.202, 14.005, 10.137], [6.787, 5.941, 1.632], [11.694, 1.252, 0.568], [3.567, 8.686, 12.259], [12.25, 11.123, 1.263], [12.855, 4.048, 12.018], [5.43, 14.453, 3.533], [0.838, 6.26, 0.765]], "Te": [[5.202, 12.573, 8.762], [4.601, 4.008, 1.803], [13.509, 6.591, 13.216], [3.14, 9.052, 8.952], [9.741, 1.378, 13.09], [7.545, 3.198, 5.031], [7.684, 9.633, 10.9], [6.276, 6.986, 13.667], [7.256, 13.494, 5.719], [2.824, 8.403, 1.15], [12.911, 3.729, 1.366], [9.941, 12.282, 13.538], [6.384, 5.88, 9.408], [9.314, 4.598, 1.443], [11.777, 11.959, 5.683], [6.303, 9.893, 14.502], [6.164, 13.746, 12.8], [10.479, 0.69, 3.11], [13.809, 8.811, 7.647], [4.292, 11.668, 3.649], [14.363, 0.601, 4.513], [13.621, 7.42, 2.868], [6.143, 9.509, 6.974], [8.818, 11.658, 2.631], [3.204, 1.038, 6.337], [13.499, 13.817, 0.065], [0.293, 11.52, 2.984], [4.139, 1.871, 10.37], [6.413, 3.968, 12.797], [2.697, 5.629, 11.474], [13.201, 12.432, 9.668], [7.77, 2.049, 9.075], [13.772, 5.101, 9.363], [14.412, 10.233, 13.636], [2.048, 12.927, 11.929], [0.752, 2.458, 12.987], [9.924, 5.239, 11.522], [10.302, 8.228, 0.371], [1.508, 12.242, 6.476], [2.425, 8.42, 5.302], [9.856, 7.395, 7.591], [6.634, 7.539, 3.953], [7.175, 0.711, 1.195], [9.873, 13.132, 9.589], [10.991, 1.02, 6.887], [1.415, 4.337, 3.973], [2.74, 4.8, 7.59], [11.63, 9.116, 11.171], [11.851, 4.995, 5.311], [3.016, 14.58, 1.3], [14.474, 1.309, 8.779]]}}, "notes_on_the_results": {"why_null": "Values of hse06_gap_between_levels_at_gamma_ev, youngs_modulus_gpa, bulk_modulus_gpa and shear_modulus_gpa that aren't known to be sound are left out."}, "run_times": ["melt and quench on a learned NEP in LAMMPS, and an anneal on PET-MAD-S 1.6, 6 runs (98 to 102 atoms): 704 to 1,398 s each on 4 vCPUs (AMD EPYC, Intel Xeon).", "r²SCAN+rVV10 relaxation in our DFT code, 6 runs (98 to 102 atoms): 60 to 237 s each on 8 vCPUs (AMD EPYC, Intel Xeon).", "r²SCAN optical spectrum and HSE06 levels in our DFT code, 6 runs (98 to 102 atoms): 125 to 314 s each on 16 vCPUs (AMD EPYC, Intel Xeon)."]}